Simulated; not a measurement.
{"formula": "Sr2Cr3As2O2", "space_group": "I4/mmm", "property": "dilute substitutional solute", "of": {"solute": "Si"}, "method": {"name": "r²SCAN supercell, relaxed in a fixed cell and corrected for its strain", "program": "dft", "known_error": "In pure non-magnetic metals, plain r²SCAN missed 22 measured heats of solution by 0.13 eV on average and up to 0.5, 32 changes of volume by 0.6 Å³ and up to 3.8, with transition metals' the worst, and 18 bindings with a vacancy by 0.07 eV and up to 0.2, and all three heats at saturation were 0.3 to 0.7 eV too high; no compound was checked; no magnet was checked in this functional."}, "notes": ["An element's sites are numbered in the order in which the structure lists them.", "The remaining notes are on the crystal's structure and ground state.", "r²SCAN can give a metal moments that are too large, or that the real one lacks, and can choose the wrong order.", "r²SCAN's large moments on Cr made several metals' volumes over 5% too large in our tests."], "values": {"replaces": "As", "heat_of_solution_from_its_element_eV": 0.37, "chemical_potential_of_the_replaced_atom_for_that_heat_from_its_element_eV": -1.06, "heat_of_solution_at_saturation_eV": 2.59, "change_of_volume_Å3_per_solute_atom": -2.1}, "structure": {"cell": {"a": 4.043, "c": 18.728}, "sites": [["Sr", "4e", 0, 0, 0.4118], ["Cr", "2a", 0, 0, 0], ["Cr", "4d", 0, 0.5, 0.25], ["As", "4e", 0, 0, 0.1678], ["O", "4c", 0, 0.5, 0]], "relaxed_in": "r²SCAN", "starting_structure": "a calculated one from the Open Quantum Materials Database"}, "ground_state": {"method": "r²SCAN", "program": "dft", "energy_above_hull_meV_per_atom": 0, "magnetic_order": "antiferromagnetic"}, "notes_on_the_results": {"notes": ["One atom of Si took the place of one of As or Cr or Sr or O in an antiferromagnetic supercell of 90 atoms that repeats every 9.0 Å, and the atoms were relaxed in the fixed cell. Each of six unlike sites was calculated.", "Its heat of solution on As is 0.37 eV, counted from Si (space group Fd-3m). That is for the growth of the host that favours the solute most, with a chemical potential, counted from the element at 0 K, of −1.06 eV for As, in equilibrium with elemental Cr and solid SrO from the Materials Project. The heat would be 0.50 eV on Cr1, 0.90 eV on Cr2, 3.14 eV on Sr, 4.26 eV on O and 4.33 eV on O, in the growth that favours each. So those differences needn't be site preferences. The Si prefers the site of As to that of Cr1 by 0.37 eV where the host is grown poorest in As, the site of Cr1 to that of As by 0.37 eV where it is poorest in Cr, the site of As to that of Cr1 by 0.11 eV where it is poorest in Sr, and the site of As to that of Cr1 by 0.23 eV where it is poorest in O. At saturation the heat on As is 2.59 eV, with chemical potentials, counted from the elements at 0 K, of −2.07 eV for Si and −0.92 eV for As, in equilibrium with elemental Cr, solid SrCr₂As₂ from the Materials Project, solid Sr₄As₂O from the Materials Project and solid Sr₂SiO₄ from the Materials Project. The higher the heat at saturation, the less dissolves.", "With the Si on As, relaxing moves the nearest atoms: 4 Cr by 0.06 Å inwards on average. The Si ends 0.04 Å off the site, and as nearest neighbours has 5 Cr at 2.49 to 2.91 Å. By the cell's stress and the host's bulk modulus, each atom of Si would shrink the crystal by 2.1 Å³, or 12% of a mean atom's volume. The Si itself has next to no moment. The cell has a net moment of 0.24 μB.", "On Cr1 the Si would change the volume by −6.6 Å³, has next to no moment, and has 4 O at 1.77 Å. On Cr2 it would change the volume by +5.3 Å³, has next to no moment, and has 4 As at 2.43 Å and 4 Cr at 2.96 Å. On Sr it would change the volume by −2.0 Å³, ends 0.78 Å off the site, has next to no moment, and has 1 O at 1.75 Å. On O it would change the volume by +24.8 Å³, has a moment of 0.34 μB, and has 2 Cr at 2.21 Å.", "No site between the atoms was calculated. Each cell was relaxed again after the Si had been pushed 0.3 Å off its place, so that no symmetry could hold it. That gained no more than 0.02 eV. A lower form may still have been missed. Zero-point motion and the entropy of vibrations are left out."]}, "run_times": {"this_property": ["Choice of a supercell: 1 s on 16 vCPUs (AMD EPYC).", "r²SCAN single point, 6 runs (spin-polarised): from 2.2 min (18 atoms, 600 k-points) to 9.7 min (90 atoms, 120 k-points) on 16 vCPUs (AMD EPYC), summing to 36 min.", "r²SCAN single point, 3 runs (90 atoms, 120 k-points, spin-polarised): 7.1 to 9.7 min each on 32 vCPUs, summing to 25 min.", "r²SCAN relaxation in a fixed cell, 18 runs (90 atoms, 12 k-points, spin-polarised): from 1.9 min (4 steps) to 5.8 min (6 steps) on 16 vCPUs, summing to 66 min.", "Together these used 40 vCPU-hours.", "Its runs, timed or not, include those on the perfect crystal, but not any shared ones behind its elements' energies and its competing phases."]}}